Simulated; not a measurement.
{"formula": "PrB6", "space_group": "Pm-3m", "property": "relaxed structure and ground state", "method": {"name": "PBEsol", "program": "our DFT code", "in_general": "The crystal is relaxed with density functional theory in our DFT code, a plane-wave PAW code, using PBEsol, a GGA functional, with spin. DFT starts from a learned potential's guess (PET-MAD or PET-OMat) where that lies near the starting structure, and from the starting structure too where the guess goes far. A few collinear magnetic orders are tried wherever a moment survives, and the relaxation keeps the starting symmetry unless such an order lowers it. All this is at 0 K, for perfectly ordered crystals, without zero-point energy, spin–orbit coupling, a Hubbard U or long-range dispersion forces.", "caveats": ["Holding 4f in the core can leave false steps in formation energy against La and Lu, which keep it in the valence. We haven't measured them in PBEsol. A frozen 4f shell overstates the lanthanides' contraction. In our r²SCAN tests against measured cells, insulators' volumes were typically 2% too large with Pr or Nd and 1 to 2% too small with Dy to Tm, against 0.5% too large with Y, La or Lu.", "Our PAW files hold the 4f electrons of Pr in the core, as those of a trivalent ion, so its 4f moments and levels are left out unless a method treats that shell by name."]}, "notes": ["Pr is calculated as trivalent, with its 4f electrons held in the core, so their moment and levels are left out. Its PAW file is pslibrary's, regenerated by Quantum ESPRESSO 7.5's atomic code with an added f projector that was set by agreement with VASP.", "Holding 4f in the core can leave false steps in formation energy against La and Lu, which keep it in the valence. We haven't measured them in PBEsol. A frozen 4f shell overstates the lanthanides' contraction. In our r²SCAN tests against measured cells, insulators' volumes were typically 2% too large with Pr or Nd and 1 to 2% too small with Dy to Tm, against 0.5% too large with Y, La or Lu."], "structure": {"cell": {"a": 4.122}, "sites": [["Pr", "1a", 0, 0, 0], ["B", "6f", 0.1997, 0.5, 0.5]], "relaxed_in": "PBEsol", "starting_structure": "a measured one from the Crystallography Open Database", "before_relaxation": {"space_group": "Pm-3m", "cell": {"a": 4.121}, "sites": [["Pr", "1a", 0, 0, 0], ["B", "6f", 0.207, 0.5, 0.5]]}}, "values": {"volume_Å3_per_atom": 10.01, "density_g_per_cm3": 4.88, "formation_energy_eV_per_atom": -0.479, "band_gap_eV": 0.0, "magnetic_order_without_4f_moments": "none"}, "measured": ["Measured at an unlisted temperature: a = 4.121 Å (Wyckoff, The Structure of Crystals, supplement to the second edition, 1935; COD 5910067). Cells that old were often given in kX units, and so may be 0.2% too short. The relaxed volume is 0.1% larger. In the measured cell, the relaxed fractional coordinates put every atom within 0.03 Å of its measured place."], "notes_on_the_results": {"notes": ["Relaxed PrB₆: space group Pm-3m, 7 atoms in the primitive cell, 10.01 Å³ per atom, 4.88 g/cm³", "Neighbours: Pr has 24 B at 3.03 Å. B has 5 B (1 at 1.65 and 4 at 1.75 Å) and 4 Pr at 3.03 Å.", "Formation energy: −0.479 eV per atom, from double hcp Pr (space group P6_3/mmc) and α-rhombohedral B (space group R-3m).", "Magnetism: no moments survive from a start with parallel spins. Pr's 4f moment is left out, since its 4f electrons are held in the core.", "Band gap (PBEsol): none, so it is a metal. The density of states at the Fermi level, averaged over about 0.1 eV, is 0.11 per eV per atom."]}, "run_times": {"this_calculation": ["Our DFT code, PBEsol single point, 4 runs (7 atoms): from 2 s (128 k-points, spin-polarised) to 2 s (500 k-points, light settings) on 4 vCPUs (AMD EPYC), summing to 8 s.", "Our DFT code, PBEsol relaxation (7 atoms, 9×9×9 k-mesh, 4 steps): 4 s on 4 vCPUs (AMD EPYC).", "Our DFT code, PBEsol single point with band energies (7 atoms, 686 k-points, bands at 118 k-points): 2 s on 4 vCPUs (AMD EPYC).", "Together these used 56 vCPU-seconds."]}}